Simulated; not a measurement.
{"step": "AlHI* → AlI* + H*", "face": "θ-CuAl₂(001)", "about": "Part of a network of reactions for the thermal atomic layer deposition of CuAl2 on itself. The slab was cut from the crystal at rev-vdW-DF2's lattice (a = 6.044, c = 4.870 Å), and is 7.1 Å thick, with its lowest 55% of atoms held and Al outermost. In rev-vdW-DF2 it had the lowest surface energy of 29 endings of 9 low-index faces that aren't polar, each in its smallest cell, at chemical potentials midway between those of the film's equilibria with its two neighbouring solids. In rev-vdW-DF2's tests of this slab with Cl, CO and an adatom, a finer k-mesh than the energies' moved an energy of adsorption by up to 0.07 eV (5.8%), a wider cell (where the site was the same) by 0.02 eV (1.8%), and more held layers by 0.10 eV (8.0%), where the percentages are of those energies' mean size. The film is taken to be this form of the crystal, though it may grow in another, or be amorphous.", "method": "Plane-wave PAW DFT in our DFT code. rev-vdW-DF2 made the structures and vibrations, from starts that learned potentials proposed, and r²SCAN+rVV10, optB88-vdW and RPBE are single points on those structures. optB88-vdW is close kin to rev-vdW-DF2, so their agreement shows little, and RPBE has no dispersion, so it binds large fragments too weakly. A star marks what is adsorbed. Each fragment is alone in its cell on a clean face, where a film that grows is crowded and rough. Energies are electronic, with no zero-point energy unless they say so. The slab is Al64Cu24, with its lowest 48 atoms held, in a cell of 1.46 nm² by 25 Å, with a dipole correction. Its k-mesh is 3×3 for structures and 3×3 for energies, which are extrapolated from a Gaussian smearing of 0.2 eV. Each energy had a search for lower electronic states. rev-vdW-DF2's also tested for a magnet, and the other methods have spin only where it found one. Wavenumbers are with the slab held still, so by the reduced mass the stretch of a bond to one of its atoms is too low, by up to about half where that atom is much the lighter. Reactants and products are each at their lowest found, and apart, from runs that aren't among those timed here. Atoms count as bonded within 1.22 times the sum of their covalent radii plus 0.1 Å, and hollows of different stacking aren't told apart.", "search": "The learned potential PET-MAD began 18 scans and 40 guesses with the bonds half made, and refined the lowest, which it also tried at 24 other places. Another learned potential climbed from 32 copies of the lowest tops. DFT tried 4 of the lowest paths, and a lower one may exist. Moves between sites and conformers are taken to be faster than the step. One calculator jumped between all these structures, which is the likely cause of any warning on its trajectory's energy.", "known_errors": ["Against 15 barriers of small molecules on Ru, Rh, Ir and NiAl, derived from measurements (three are those of functionals that match molecular beams, one of them RPBE), the mean absolute error was 0.41 eV (46% of the mean size) in rev-vdW-DF2, 0.50 (55%) in r²SCAN+rVV10, 0.35 (39%) in optB88-vdW and 0.16 (18%) in RPBE. On average rev-vdW-DF2 put the 7 from the gas 0.56 eV (77%) too low, the 5 splittings on the surface 0.29 eV (31%) too low and the 3 recombinations 0.28 eV (22%) too high. In rev-vdW-DF2, 29 differences between them of over 0.2 eV (0.87 on average) were 58% off, and 86% had the right sign. So rev-vdW-DF2 missed our pass mark (0.2 eV and 25%, with differences under 50% off and 85% right in sign). RPBE met it. Trends between faces are barely tested. No measured case had a halogen, a precursor or a large ligand, or was on Mo or a silicide.", "In all 26 whole reactions that were checked against tabulated enthalpies (of metal halides, carbonyls and RuO₄), all four methods put the way from the gaseous precursor to the film too far uphill, by a mean 1.6 to 1.9 eV a molecule (47% to 57% of the mean size). Their spread doesn't show this error, and how it's shared among the steps is unknown.", "A random 162 steps were searched again on PET-MAD alone, about three times as hard and from another seed. In rev-vdW-DF2 its top was over 0.1 eV lower (about 14% of a typical barrier) in 24, and that much higher in 11. Only 10 of the lower ones were converged saddles that lead to the products, and those were at most 0.5 eV lower.", "As a test of the program alone, VASP made r²SCAN+rVV10 single points on the same structures for 1099 steps of smaller fragments without spin. Its barriers differed from our DFT code's by a mean 0.004 eV (0.6% of their mean size), and by at most 0.03."], "outcome": "The top is a saddle that was converged on DFT's forces, with a negative curvature along its mode. DFT relaxations from its two sides gave the structures before and after it. Those could stop at 0.05 eV/Å, so either may be a shelf and no true minimum.", "top_above_the_reactants_eV": {"rev-vdW-DF2": 0.54, "r²SCAN+rVV10": 0.62, "optB88-vdW": 0.48, "RPBE": 0.44, "range": "0.18 eV, 35% of their mean size (0.14 eV without RPBE)"}, "reaction_energy_eV": {"rev-vdW-DF2": 0.21, "r²SCAN+rVV10": 0.34, "optB88-vdW": 0.17, "RPBE": 0.14, "range": "0.20 eV, 93% of their mean size (0.17 eV without RPBE)", "signs": "agree"}, "rates": {"about": "By transition-state theory, at kT/h over the highest in free energy of the top and the two sides, with no tunnelling, diffusion or count of equivalent paths. Where two fragments meet, a constant is per site, and is to be multiplied by both coverages. The adsorbate's atoms vibrate harmonically on a rigid slab, with imaginary modes and those under 50 cm⁻¹ raised to that, which understates the entropy of what is loosely bound.", "°C": [200, 300, 400], "forward": {"rev-vdW-DF2_zero_point_change_to_the_top_eV": -0.04, "rev-vdW-DF2_prefactor_over_the_top_at_300_°C_per_s": "6.0e+12", "log10_rate_constant_per_s": {"rev-vdW-DF2": [7.4, 8.4, 9.1], "r²SCAN+rVV10": [6.5, 7.7, 8.5], "optB88-vdW": [8.1, 8.9, 9.5], "RPBE": [8.4, 9.2, 9.8], "range": [1.9, 1.5, 1.3], "range_without_RPBE": [1.6, 1.2, 1.0]}}, "backward": {"rev-vdW-DF2_zero_point_change_to_the_top_eV": -0.01, "rev-vdW-DF2_prefactor_over_the_top_at_300_°C_per_s": "2.9e+12", "log10_rate_constant_per_s": {"rev-vdW-DF2": [9.0, 9.6, 10.1], "r²SCAN+rVV10": [9.6, 10.1, 10.4], "optB88-vdW": [9.4, 9.9, 10.3], "RPBE": [9.4, 9.9, 10.3], "range": [0.6, 0.5, 0.3], "range_without_RPBE": [0.6, 0.5, 0.3]}}}, "in_rev-vdW-DF2": {"apart": {"AlHI*": "Al to 4 Al and 1 Cu; H to 1 Al; I to 1 Al", "AlI*": "Al to 4 Al and 1 Cu; I to 1 Al", "H*": "H to 1 Al"}, "along_the_path": {"before": {"eV_against_the_top_on_the_structures_mesh": -0.42, "parting_Al1–H2_Å": 1.77, "bonded": "Al to 3 Al; H to 1 Al"}, "top": {"eV_against_the_top_on_the_structures_mesh": 0.0, "parting_Al1–H2_Å": 2.72, "bonded": "Al to 3 Al; H to 1 Al"}, "after": {"eV_against_the_top_on_the_structures_mesh": -0.26, "parting_Al1–H2_Å": 4.17, "bonded": "Al to 4 Al and 1 Cu; H to 1 Al; I to 1 Al"}}, "at_the_top": {"bonds_to_the_slab_Å": {"Al1–Al(s)": [2.53, 2.58, 3.06], "H2–Al(s)": [1.63]}, "own_bonds_Å": {"Al1–I3": 2.56}, "bader_charge_e": -0.84, "bader_charges_e": {"Al1": 0.58, "H2": -0.71, "I3": -0.71}, "work_function_eV": {"clean": 4.06, "with_it": 4.49}, "largest_move_of_a_slab_atom_Å": 0.48, "wavenumbers_cm-1": "77i 16 20 98 211 256 346 440 1620", "structure_Å": "Al1 0.00 0.00 1.82; H2 2.60 -0.79 1.99; I3 -1.21 1.37 3.62; Al(s) 2.61 -0.66 0.36; Al(s) -0.62 -1.79 0.14; Al(s) 0.77 1.46 -0.15"}}, "run_times": ["a search for a fragment's poses with the learned potential PET-MAD (91 atoms): 178 s on 16 vCPUs (AMD EPYC).", "a search for a step's saddles with the learned potential PET-MAD (91 atoms): 971 s on 16 vCPUs (AMD EPYC).", "rev-vdW-DF2 search for a saddle and its ends in our DFT code, with the learned potential PET-MAD choosing the steps, 2 runs (91 atoms): 470 to 2,527 s each on 16 vCPUs (AMD EPYC).", "rev-vdW-DF2 relaxation of a slab in our DFT code (88 atoms): 45 s on 16 vCPUs (AMD EPYC).", "rev-vdW-DF2 single point on a slab in our DFT code, with a search for lower electronic states, 3 runs (88 to 91 atoms): 29 to 323 s each on 16 vCPUs (AMD EPYC).", "r²SCAN+rVV10 single point on a slab in our DFT code, with a search for lower electronic states, 2 runs (88 to 91 atoms): 112 to 191 s each on 16 vCPUs (AMD EPYC).", "optB88-vdW single point on a slab in our DFT code, with a search for lower electronic states, 2 runs (88 to 91 atoms): 32 to 65 s each on 16 vCPUs (AMD EPYC).", "RPBE single point on a slab in our DFT code, with a search for lower electronic states, 2 runs (88 to 91 atoms): 32 to 34 s each on 16 vCPUs (AMD EPYC).", "searches for saddles and their ends with a learned potential, and not DFT (91 atoms): 23 s on one shared H100.", "rev-vdW-DF2 force constants of an adsorbate by finite differences in our DFT code (91 atoms): 540 s on 16 vCPUs (AMD EPYC)."]}